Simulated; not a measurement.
{"formula": "Bi2Cu2PuO4S2", "space_group": "I4/mmm", "property": "relaxed structure and formation energy", "method": {"name": "r²SCAN", "program": "dft", "known_error": "On compounds of Pa to Cm in our tests, with or without rVV10, it missed over 50 measured formation enthalpies by 0.07 to 0.08 eV per atom and 147 volumes by 2.2% on average."}, "notes": ["A learned potential took the relaxation's first steps, and DFT finished it. No distortion of lower symmetry was looked for, except any that an order of spins or orbitals brings, so the crystal may be unstable against one.", "The values with spin–orbit coupling rest on a further run, with no atom moved and the spins started along c. All the others leave it out. With Pa to Cm we haven't tested the coupling's effect on the formation energy against measurement, and it can differ much between functionals and between programs.", "The hull is built from a list of measured and predicted phases of these elements, in the same method. Most of those were relaxed by a learned potential and then loosely by DFT, which in a few left the potential's cell as it was.", "In our tests the cohesive energies of 22 transition metals missed by 0.4 eV per atom on average, and a compound carries its elements' errors in proportion.", "In our tests the cohesive energies of Th to Cm missed by up to 1 eV per atom.", "Without spin–orbit coupling, which lowers free atoms of Tl, Pb, Bi and Po, the cohesive energy is too high.", "The density takes Pu's mass number as 244.", "The states at the Fermi level are averaged over about 0.1 eV.", "Our list of phases has no other structure of this formula, so none was compared.", "r²SCAN binds monovalent Cu in oxides too weakly against divalent Cu and the metal, by about 0.1 eV for each Cu atom in our test against measurement. So it makes Cu₂O unstable against CuO and Cu, though the real one is stable.", "A partly filled 5f shell has several states in r²SCAN, and a calculation can end in one that is up to 0.1 eV per atom above the lowest, with another gap and another ranking of the magnetic orders.", "The moments on plutonium are the spins alone, without the orbital moment, which opposes the spin and is usually as large or larger. The real moments on plutonium, and their order, may be quite different, or they may vanish.", "Plutonium has no stable isotope, so this crystal is radioactive.", "r²SCAN puts the filled 5f levels of plutonium too high and the empty ones too low, which can close a gap, and then makes its magnetic order unreliable.", "Without a U, r²SCAN can turn an insulating oxide or halide with moments into a metal.", "r²SCAN can give a metal moments that are too large, or that the real one lacks, and can choose the wrong order."], "caution": "Some of these results are doubtful; see the notes after them.", "structure": {"cell": {"a": 3.845, "c": 22.988}, "sites": [["Bi", "4e", 0, 0, 0.3857], ["Cu", "4d", 0, 0.5, 0.25], ["Pu", "2a", 0, 0, 0], ["O", "8g", 0, 0.5, 0.06], ["S", "4e", 0, 0, 0.1888]], "relaxed_in": "r²SCAN", "before_relaxation": {"source": "a calculated one from the Alexandria database", "space_group": "I4/mmm", "cell": {"a": 3.864, "c": 23.007}, "sites": [["Bi", "4e", 0, 0, 0.3851], ["Cu", "4d", 0, 0.5, 0.25], ["Pu", "2a", 0, 0, 0], ["O", "8g", 0, 0.5, 0.0594], ["S", "4e", 0, 0, 0.1881]]}}, "values": {"formation_energy_eV_per_atom": -1.52, "energy_above_hull_meV_per_atom": 12, "cohesive_energy_eV_per_atom": 4.51, "band_gap_eV": 0.0, "states_at_fermi_level_per_eV_per_atom": 0.4, "unenhanced_sommerfeld_coefficient_mJ_per_K2_per_mol_of_atoms": 0.94, "density_g_per_cm3": 8.97, "volume_Å3_per_atom": 15.44, "magnetic_order": "ferromagnetic", "kind_of_order_is_decided_in_this_method": false, "net_moment_μB_per_formula_unit": 4.02, "formation_energy_with_spin_orbit_eV_per_atom": -1.448, "band_gap_with_spin_orbit_eV": 0.0, "states_at_fermi_level_with_spin_orbit_per_eV_per_atom": 0.42, "dimensions_of_bonding": 3, "is_polar": false, "nearest_neighbours_Å": {"Bi–O": 2.29, "Pu–O": 2.37, "Cu–S": 2.38}, "neighbours": {"Bi": "4 O at 2.29 Å and 4 S at 3.21 Å", "Cu": "4 S at 2.38 Å and 4 Cu at 2.72 Å [CuS₄ tetrahedron]", "Pu": "8 O at 2.37 Å [PuO₈ cube]", "O": "2 Bi at 2.29 Å and 2 Pu at 2.37 Å", "S": "4 Cu at 2.38 Å and 4 Bi at 3.21 Å"}, "shortest_distances_of_other_pairs_Å": {"Bi–Cu": 3.66, "Bi–Pu": 3.78, "Bi–Bi": 3.84, "Pu–Pu": 3.84}, "lowest_mixture_of_other_formulas": [{"formula": "BiCuOS", "space_group": "P4/nmm", "share_of_atoms": 0.727, "formation_energy_eV_per_atom": -0.763, "structure_is_from": "OQMD"}, {"formula": "PuO2", "space_group": "Fm-3m", "share_of_atoms": 0.273, "formation_energy_eV_per_atom": -3.581, "structure_is_from": "the Materials Project"}], "energy_above_that_mixture_meV_per_atom": 12}, "notes_on_the_results": {"notes": ["Opposed spins lay about as low or lower in the rougher runs, and that order may not have been relaxed in the structure by which parallel spins then gained, so the kind of order isn't decided.", "Through its 4 O and 4 S, Bi shares faces with 4 Bi, edges with 4 Cu and 4 Pu, and corners with 4 Bi and 8 Cu. Through its 4 S, Cu shares edges with 4 Bi and 4 Cu, and corners with 8 Bi and 4 Cu (Cu–S–Cu 108°). Through its 8 O, Pu shares edges with 8 Bi and 4 Pu.", "The strongest bonds, judged by their lengths, form layers, but the longer bonds between those, of which the shortest is Bi–S at 3.21 Å, add up to enough for the network to count as three-dimensional.", "The formation energy is relative to rhombohedral Bi, fcc Cu, distorted δ-Pu (not its usual form, antiferromagnetic in r²SCAN, unlike the real metal), O₂ molecules and orthorhombic S₈.", "A distortion to a lower symmetry shifts atoms by up to 0.02 Å, which is averaged out in the structure that is given."]}, "run_times": {"relaxation_and_ground_state": ["The learned potential PET-OMat, first guess at the structure, which DFT may not use (11 atoms): 13 s on 4 vCPUs (AMD EPYC).", "r²SCAN single point, 7 runs (11 atoms, spin-polarised): from 24 s (49 k-points) to 2.7 min (256 k-points, light settings) on 4 vCPUs (Intel Xeon), summing to 7.6 min.", "r²SCAN single point, 12 runs (spin-polarised): from 42 s (11 atoms, 400 k-points, light settings) to 9.8 min (22 atoms, 400 k-points) on 16 vCPUs, summing to 26 min.", "r²SCAN relaxation, 9 runs (spin-polarised): from 55 s (11 atoms, 675 k-points, 2 steps) to 11 min (22 atoms, 144 k-points, 11 steps) on 16 vCPUs (Intel Xeon), summing to 55 min.", "r²SCAN single point with band energies, 3 runs (11 atoms, 640 k-points, spin-polarised): from 3.5 min (bands at 206 k-points) to 6.1 min (bands at 14 k-points) on 16 vCPUs, summing to 14 min.", "r²SCAN single point with density of states (11 atoms, 144 k-points, 1,152-point k-mesh for the density of states, spin-polarised): 39 s on 16 vCPUs (Intel Xeon).", "r²SCAN+SOC single point with density of states (11 atoms, 144 k-points, 1,152-point k-mesh for the density of states): 5.7 min on 16 vCPUs (Intel Xeon).", "Together these used 27 vCPU-hours."]}}